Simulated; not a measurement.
{"formula": "Na2Tl2MnO6", "space_group": "C2/m", "property": "magnetic ground state among collinear orders", "method": {"name": "r²SCAN", "program": "dft", "known_error": "On insulators without a U in our tests, it told rightly whether a magnet has a net moment or is an antiferromagnet in 124 of 135, missed measured ordered moments by 0.4 μB on average, and gave an order to 9 of 22 that really have none. Its competing phases and elements may have used any of our builds. Put on one zero, their energies agreed within 0.13 meV per atom in nine of ten, but about one magnetic run in fifty ended in another state."}, "notes": ["The moments are spins alone, and a site's is that within a sphere whose radius is about 0.4 of its atom's shortest bond.", "A label such as O2 counts that element's sites, in the structure's order.", "The values with spin–orbit coupling rest on a further run, with no atom moved and the spins started along c. All the others leave it out."], "caution": "Some of these results are doubtful; see the notes after them.", "values": {"magnetic_order": "antiferromagnetic", "kind_of_order_is_decided_in_this_method": true, "net_moment_μB_per_formula_unit": 0.0, "site_moments_μB": {"Mn": [2.56, -2.56], "O2": [0.05, -0.05]}, "with_spin_orbit": {"sizes_of_spin_moments_μB": {"Mn": 2.56}}, "without_it_on_the_same_k_points": {"sizes_of_spin_moments_μB": {"Mn": 2.56}}, "list_of_orders": [{"order": "the ground state's order (spins opposed in all of the Mn–Mn pairs at 5.55 Å and all at 5.77 Å)", "energy_meV_per_magnetic_atom": -31}, {"order": "spins opposed in all of the Mn–Mn pairs at 5.55 Å and none at 5.77 Å", "energy_meV_per_magnetic_atom": -31}, {"order": "spins opposed in half of the Mn–Mn pairs at 5.55 Å and none at 5.77 Å", "energy_meV_per_magnetic_atom": -29}, {"order": "spins opposed in half of the Mn–Mn pairs at 5.55 Å and all at 5.77 Å", "energy_meV_per_magnetic_atom": -28}, {"order": "parallel spins", "energy_meV_per_magnetic_atom": 0}]}, "structure": {"cell": {"a": 5.655, "b": 9.542, "c": 5.775, "beta": 107.58}, "sites": [["Na", "4g", 0, 0.1592, 0], ["Tl", "4h", 0, 0.3359, 0.5], ["Mn", "2c", 0, 0, 0.5], ["O", "4i", 0.2184, 0, 0.3035], ["O", "8j", 0.2012, 0.146, 0.6996]], "relaxed_in": "r²SCAN", "starting_structure": "a calculated one from the Alexandria database"}, "ground_state": {"method": "r²SCAN", "program": "dft", "energy_above_hull_meV_per_atom": 76}, "notes_on_the_results": {"notes": ["By their coarse meshes of k-points, the list's energies can be several meV off.", "Spins are opposed in all of the Mn–Mn pairs at 5.55 Å and in none at 5.65 Å.", "This is the lowest state found from seven collinear starts. The list's distances and energies, per Mn, are from rougher runs with fewer k-points, on the structure relaxed from parallel spins. With the two compared states relaxed and with the full k-points, this state lies 31 meV per Mn below parallel spins. The list leaves out further states, from +0.1 up.", "By our own fit to the orders' energies, the couplings compete. So a non-collinear order, which this search leaves out, is likely to be lower.", "Without a U, the gap in r²SCAN of a compound with moments on an open d shell can be several times too narrow."]}}